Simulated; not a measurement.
{"formula": "Sr3Bi2Se6", "space_group": "R-3m", "property": "infrared spectrum", "method": {"name": "r²SCAN+rVV10, from the harmonic vibrations at Γ and the Born charges, with the response to a field in r²SCAN", "program": "dft", "known_error": "In our tests of r²SCAN on 200 measured infrared and Raman lines of 41 crystals, half of the frequencies were within 1.6% and nine in ten within 7%, soft ones worst, but no intensity was compared with a measurement."}, "notes": ["By symmetry, the optical modes are 5A1g + 5Eg, seen in Raman spectra alone; and 5A2u + 5Eu, seen in infrared spectra alone.", "Only a few kinds of bond are examined in naming a mode's motion, so it may also stretch others.", "The lines are at their harmonic, transverse frequencies. Stability away from Γ wasn't calculated. Intensities are areas, averaged over directions and for a mole of the formula as it's written. A relative one has the largest as 100, and is null where symmetry forbids the line. Brackets give the direction of the field that is absorbed. Only the main shares of the kinetic energy are given.", "The remaining notes are on the crystal's structure and ground state.", "The ground state's two gaps alone don't show whether spin–orbit coupling has inverted the bands.", "Without spin–orbit coupling, the gap in r²SCAN+rVV10 of a compound of Pb, Bi or Po can be far wider than the real one, as it is in PbTe and Bi₂Te₃.", "With spin–orbit coupling a gap in r²SCAN+rVV10 is usually too narrow, unless the bands are inverted, so it needn't be nearer the real one than the gap without."], "caution": "Some of these results are doubtful; see the notes after them.", "values": {"infrared_active_lines": 10, "strongest_line_cm-1": 114, "its_intensity_km_per_mol": 951, "total_intensity_km_per_mol": 3247, "highest_polar_longitudinal_frequency_cm-1": 214, "lines": [{"frequency_cm-1": 23, "symmetry": "Eg", "relative_intensity": null, "raman_active": true, "kinetic_energy": "Bi 74%, Se 22%"}, {"frequency_cm-1": 36, "symmetry": "Eu (⊥ c)", "relative_intensity": 22, "raman_active": false, "kinetic_energy": "Bi 45%, Sr 28%, Se 27%"}, {"frequency_cm-1": 39, "symmetry": "A1g", "relative_intensity": null, "raman_active": true, "kinetic_energy": "Bi 55%, Se 37%"}, {"frequency_cm-1": 59, "symmetry": "Eg", "relative_intensity": null, "raman_active": true, "kinetic_energy": "Sr 45%, Se 42%"}, {"frequency_cm-1": 64, "symmetry": "A2u (∥ c)", "relative_intensity": 0, "raman_active": false, "kinetic_energy": "Se 44%, Sr 29%, Bi 27%"}, {"frequency_cm-1": 82, "symmetry": "Eu (⊥ c)", "relative_intensity": 62, "raman_active": false, "kinetic_energy": "Se 52%, Sr 39%", "motion": "stretches Bi–Se"}, {"frequency_cm-1": 104, "symmetry": "A1g", "relative_intensity": null, "raman_active": true, "kinetic_energy": "Se 48%, Sr 40%"}, {"frequency_cm-1": 110, "symmetry": "Eg", "relative_intensity": null, "raman_active": true, "kinetic_energy": "Se 86%", "motion": "stretches Bi–Se"}, {"frequency_cm-1": 114, "symmetry": "Eu (⊥ c)", "relative_intensity": 100, "raman_active": false, "kinetic_energy": "Sr 50%, Se 43%", "motion": "stretches Bi–Se"}, {"frequency_cm-1": 133, "symmetry": "Eg", "relative_intensity": null, "raman_active": true, "kinetic_energy": "Se 77%, Sr 18%"}, {"frequency_cm-1": 135, "symmetry": "A2u (∥ c)", "relative_intensity": 10, "raman_active": false, "kinetic_energy": "Se 70%, Sr 26%", "motion": "stretches Bi–Se"}, {"frequency_cm-1": 137, "symmetry": "Eu (⊥ c)", "relative_intensity": 13, "raman_active": false, "kinetic_energy": "Se 81%, Sr 16%", "motion": "stretches Bi–Se"}, {"frequency_cm-1": 144, "symmetry": "Eg", "relative_intensity": null, "raman_active": true, "kinetic_energy": "Se 73%, Sr 25%"}, {"frequency_cm-1": 146, "symmetry": "Eu (⊥ c)", "relative_intensity": 64, "raman_active": false, "kinetic_energy": "Se 55%, Sr 44%"}, {"frequency_cm-1": 156, "symmetry": "A1g", "relative_intensity": null, "raman_active": true, "kinetic_energy": "Se 99%"}, {"frequency_cm-1": 157, "symmetry": "A2u (∥ c)", "relative_intensity": 50, "raman_active": false, "kinetic_energy": "Se 58%, Sr 27%, Bi 15%", "motion": "stretches Bi–Se"}, {"frequency_cm-1": 171, "symmetry": "A2u (∥ c)", "relative_intensity": 15, "raman_active": false, "kinetic_energy": "Se 43%, Sr 41%, Bi 16%"}, {"frequency_cm-1": 171, "symmetry": "A1g", "relative_intensity": null, "raman_active": true, "kinetic_energy": "Se 67%, Bi 32%", "motion": "stretches Bi–Se"}, {"frequency_cm-1": 195, "symmetry": "A2u (∥ c)", "relative_intensity": 6, "raman_active": false, "kinetic_energy": "Sr 54%, Se 44%"}, {"frequency_cm-1": 203, "symmetry": "A1g", "relative_intensity": null, "raman_active": true, "kinetic_energy": "Sr 50%, Se 49%"}]}, "structure": {"cell": {"a": 4.297, "c": 61.436}, "sites": [["Sr", "3a", 0, 0, 0], ["Sr", "6c", 0, 0, 0.2734], ["Bi", "6c", 0, 0, 0.4541], ["Se", "6c", 0, 0, 0.0896], ["Se", "6c", 0, 0, 0.1888], ["Se", "6c", 0, 0, 0.3633]], "relaxed_in": "r²SCAN+rVV10", "starting_structure": "a calculated one, made by putting other elements into a structure from the Materials Project or the Crystallography Open Database and relaxing it with the learned potential PET-OMat"}, "ground_state": {"method": "r²SCAN+rVV10", "program": "dft", "energy_above_hull_meV_per_atom": 32, "magnetic_order": "none"}, "notes_on_the_results": {"notes": ["The Born charges, as means over directions and each element's atoms, are 2.54 for Sr, 4.52 for Bi and −2.77 for Se. A line's dipole needn't follow from the mean Born charges, since their principal values run from 1.66 to 5.95 for Bi and from −3.56 to −0.48 for Se.", "Spin–orbit coupling more than halves the gap in r²SCAN+rVV10, so these values, which leave it out, may be far off."]}, "run_times": {"this_property": ["r²SCAN+rVV10 finite-difference Γ-point phonons with their ground state, 2 runs (11 atoms): 93 s (100 k-points) and 3.3 min (361 k-points) on 16 vCPUs (Intel Xeon).", "r²SCAN DFPT permittivity and Born charges with their ground state (11 atoms, 100 k-points, further k-points of its own for the field's response): 2.0 min on 4 vCPUs (AMD EPYC).", "Together these used 85 vCPU-minutes."]}}